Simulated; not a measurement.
{"material": "amorphous Ta₄₁Zr₃₅Ti₂₄ oxide", "family": "optical oxide films and glasses", "design": {"base": "Ta", "second": "Zr", "second_percent": 35, "third": "Ti", "third_percent": 24, "fourth": null, "fourth_percent": 0}, "nominal_atomic_percent": {"O": 68.8, "Ta": 12.79, "Ti": 7.49, "Zr": 10.92}, "method": "One cell of this glass, which learned potentials quenched from the melt and DFT then relaxed. One cell's values scatter about the glass's. Springs kept the hot anions from pairing. So fast a quench leaves more disorder than a real glass has, and the composition may really crystallise or unmix. VASP then calculated the cells in r²SCAN+rVV10 at one k-point, without spin. A cell counts as relaxed if no force is over 0.15 eV/Å. A learned potential proposes how the ions follow a strain or a field, and directions in which it slides are pinned. That can leave one cell's modulus a fifth too high. The moduli are Voigt's averages, an upper bound. Neighbours are counted within 1.32 times the cation's usual distance to its three nearest anions, and their means are over the cations. The mean bond length averages each kind of bond's median. The formation energy is from the elements' crystals and molecules, whose runs had their own cutoff and k-meshes, with no correction. The electrons' responses are plain r²SCAN's. The spectrum is of independent electrons on a finer mesh, with the empty bands raised by HSE06's shift. Tauc's line is fitted where α is 30,000 to 200,000 per cm, and no gap is given where it ends well below the cells' lowest transitions. The index is at 633 nm, from ε∞ in a finite field, with that spectrum's dispersion.", "check_against_measurements": {"summary": "Against measurements on dense films and bulk glasses of oxides and oxynitrides, this method's mean error, and its root-mean-square error in a change, were: density 1% low and 5% (45 cases); Young's modulus 18% low and 21% (29 cases); index 1% high and 3% (34 cases); dielectric constant κ 3% low and 37% (76 cases); Tauc gap 13% low and 23% (31 cases, and 1 with no value). Over amorphous materials of all sorts, they were 1% high and 2% for 50 bond lengths, and 1% high and 13% for 53 coordination numbers. No formation energy or thermal conductivity was compared.", "properties": {"density": {"bar": "met", "least_change_taken_as_resolved": "12%"}, "Young's modulus": {"bar": "missed, with an error in a change of 21% (23% among films), against a bar of 11% and 64% for predicting no change", "least_change_taken_as_resolved": "26%"}, "refractive index": {"bar": "missed, with an error in a change of 4.1% among films, against a bar of 3.5% and 19% for predicting no change", "least_change_taken_as_resolved": "7%"}, "dielectric constant κ": {"bar": "missed, with an error in a change of 37% (45% among films), against a bar of 15% and 90% for predicting no change", "least_change_taken_as_resolved": "57%"}, "Tauc gap": {"bar": "missed, with an error in a change of 23%, against a bar of 9% and 39% for predicting no change", "least_change_taken_as_resolved": "26%"}, "mean bond length": {"bar": "missed, with an error in a change of 2.7% among films, against a bar of 2% and 22% for predicting no change", "least_change_taken_as_resolved": "4%"}, "mean coordination number": {"bar": "missed, with an error in a change of 13% (15% among films), against a bar of 10% and 69% for predicting no change", "least_change_taken_as_resolved": "17%"}}}, "known_limit": "In the comparison with measurements, five of nine films with much La or Zr had a calculated κ of 1.6 to 1.8 times the measured one, though two of LaLuO₃ had a third too little. So a rise in κ that comes from adding either may not be real.", "atoms_in_the_cell": {"O": 68, "Ta": 12, "Ti": 8, "Zr": 11}, "density_g_per_cm3": 6.362, "youngs_modulus_gpa": 110.494, "mean_coordination": 6.065, "mean_bond_length_angstrom": 2.023, "formation_energy_ev_per_atom": -3.31, "static_dielectric_constant": 24.861, "refractive_index": 2.248, "tauc_gap_ev": 4.051, "bulk_modulus_gpa": 105.875, "shear_modulus_gpa": 41.662, "electronic_dielectric_constant": 4.828, "hse06_gap_between_levels_at_gamma_ev": 4.141, "failures": [], "structure_from_the_learned_potential": {"cubic_cell_side_angstrom": 10.664, "positions_angstrom": {"O": [[2.044, 0.048, 3.396], [0.942, 9.361, 1.391], [10.067, 4.536, 8.01], [4.959, 6.665, 3.039], [5.077, 7.96, 0.502], [5.811, 3.609, 0.782], [4.452, 6.134, 6.982], [3.07, 8.342, 2.568], [4.096, 1.266, 10.538], [4.57, 1.811, 2.526], [7.757, 8.671, 0.414], [7.387, 0.067, 3.983], [1.451, 9.748, 5.79], [5.356, 0.754, 7.266], [3.841, 4.382, 2.426], [10.094, 6.957, 1.446], [7.477, 1.819, 1.587], [6.881, 5.451, 8.643], [2.591, 2.678, 5.909], [6.771, 8.452, 2.994], [2.147, 6.864, 0.528], [3.035, 1.155, 7.965], [1.237, 5.594, 2.929], [7.016, 10.45, 8.968], [6.681, 8.06, 8.602], [9.197, 8.918, 2.98], [6.652, 4.36, 2.977], [10.426, 1.712, 6.01], [9.378, 9.694, 8.35], [7.209, 5.813, 1.032], [8.703, 7.526, 6.947], [1.593, 2.581, 2.817], [5.918, 10.297, 1.193], [8.139, 2.604, 4.705], [2.122, 5.52, 8.447], [3.837, 3.434, 8.577], [10.446, 2.489, 0.605], [4.819, 1.863, 5.087], [0.842, 2.51, 8.697], [6.291, 2.112, 9.757], [0.484, 4.862, 10.625], [1.034, 7.926, 3.913], [1.874, 5.075, 5.796], [3.865, 9.807, 6.038], [10.351, 4.295, 5.011], [3.315, 7.324, 5.111], [6.788, 6.399, 4.917], [4.408, 5.425, 10.487], [6.097, 3.103, 7.453], [1.511, 0.805, 10.647], [7.694, 0.621, 6.507], [9.778, 0.849, 3.179], [1.16, 10.15, 8.397], [8.946, 1.897, 8.74], [2.491, 3.507, 0.229], [8.078, 4.737, 6.414], [4.608, 9.81, 3.755], [9.336, 6.469, 4.349], [9.222, 4.141, 2.523], [2.376, 8.106, 7.762], [4.337, 9.516, 9.023], [6.668, 8.926, 5.979], [0.599, 7.037, 6.378], [4.531, 4.414, 4.91], [9.365, 9.618, 5.617], [9.157, 6.652, 9.529], [8.397, 3.94, 10.366], [9.626, 0.03, 0.599]], "Ta": [[5.008, 8.49, 2.293], [8.531, 5.839, 7.871], [2.601, 1.999, 9.699], [5.595, 1.538, 1.034], [2.686, 9.268, 4.414], [7.145, 1.529, 8.148], [0.556, 6.052, 4.709], [4.927, 6.175, 5.12], [9.003, 0.997, 4.929], [2.505, 5.334, 10.224], [4.28, 2.305, 6.924], [1.109, 7.663, 1.96]], "Ti": [[7.701, 9.155, 7.554], [8.503, 7.016, 0.499], [3.082, 9.816, 7.769], [7.756, 3.723, 1.449], [5.92, 9.05, 9.891], [2.629, 6.527, 6.936], [5.306, 5.192, 1.842], [10.06, 3.597, 9.719]], "Zr": [[5.762, 10.641, 5.285], [0.712, 3.352, 6.593], [8.123, 10.154, 1.952], [0.141, 8.936, 6.996], [3.473, 2.932, 3.794], [10.345, 0.484, 9.465], [8.173, 4.641, 4.465], [8.165, 8.205, 4.543], [5.666, 4.126, 9.384], [0.473, 3.958, 1.865], [0.713, 0.649, 1.963]]}}, "structure_relaxed_by_dft": {"cubic_cell_side_angstrom": 10.663, "positions_angstrom": {"O": [[2.029, 0.073, 3.481], [0.961, 9.382, 1.436], [10.055, 4.513, 8.016], [4.952, 6.65, 3.04], [5.015, 7.939, 0.502], [5.807, 3.613, 0.782], [4.499, 6.014, 6.984], [3.068, 8.335, 2.603], [4.064, 1.259, 10.574], [4.597, 1.817, 2.532], [7.761, 8.673, 0.416], [7.413, 0.032, 3.966], [1.574, 9.643, 5.952], [5.373, 0.753, 7.266], [3.836, 4.383, 2.393], [10.104, 6.941, 1.427], [7.483, 1.825, 1.575], [6.903, 5.455, 8.64], [2.602, 2.681, 5.915], [6.77, 8.438, 2.981], [2.133, 6.877, 0.53], [3.017, 1.127, 7.96], [1.238, 5.627, 2.944], [6.96, 10.425, 8.968], [6.548, 8.017, 8.652], [9.204, 8.885, 2.937], [6.676, 4.399, 2.951], [10.444, 1.731, 5.979], [9.299, 9.698, 8.333], [7.195, 5.819, 0.991], [8.697, 7.538, 6.944], [1.599, 2.595, 2.806], [5.893, 10.281, 1.159], [8.176, 2.646, 4.611], [2.095, 5.422, 8.417], [3.833, 3.384, 8.599], [10.452, 2.496, 0.629], [4.82, 1.863, 5.088], [0.823, 2.481, 8.695], [6.268, 2.11, 9.754], [0.463, 4.869, 10.608], [1.051, 7.952, 3.958], [1.904, 5.075, 5.769], [3.906, 9.845, 6.018], [10.354, 4.334, 5.043], [3.362, 7.324, 5.155], [6.809, 6.442, 4.909], [4.385, 5.404, 10.464], [6.087, 3.097, 7.462], [1.495, 0.777, 10.617], [7.703, 0.74, 6.451], [9.784, 0.843, 3.149], [1.107, 10.042, 8.382], [8.937, 1.867, 8.776], [2.453, 3.51, 0.227], [8.054, 4.749, 6.401], [4.632, 9.808, 3.747], [9.364, 6.513, 4.372], [9.239, 4.19, 2.498], [2.642, 8.0, 7.897], [4.284, 9.611, 9.036], [6.691, 8.976, 6.024], [0.651, 7.05, 6.452], [4.556, 4.405, 4.853], [9.42, 9.667, 5.531], [9.155, 6.694, 9.502], [8.379, 3.937, 10.346], [9.635, 0.025, 0.593]], "Ta": [[5.007, 8.479, 2.295], [8.554, 5.819, 7.867], [2.596, 1.996, 9.689], [5.602, 1.546, 1.018], [2.723, 9.284, 4.426], [7.137, 1.505, 8.147], [0.585, 6.093, 4.742], [4.952, 6.162, 5.112], [9.014, 1.03, 4.903], [2.466, 5.339, 10.212], [4.27, 2.287, 6.938], [1.099, 7.667, 1.98]], "Ti": [[7.598, 9.06, 7.654], [8.495, 7.032, 0.486], [2.972, 9.782, 7.693], [7.759, 3.73, 1.456], [5.762, 9.099, 9.902], [2.698, 6.488, 6.972], [5.286, 5.214, 1.793], [10.042, 3.556, 9.732]], "Zr": [[5.779, 0.017, 5.271], [0.724, 3.374, 6.593], [8.128, 10.141, 1.926], [0.012, 8.928, 6.957], [3.479, 2.931, 3.785], [10.339, 0.448, 9.456], [8.194, 4.678, 4.446], [8.16, 8.232, 4.522], [5.676, 4.134, 9.371], [0.497, 3.995, 1.861], [0.724, 0.676, 1.955]]}}, "run_times": ["melt and quench on the learned potential PET-MAD-S 1.6 (with VASP's single points, to correct its pressure), 6 runs (96 to 103 atoms): 5,354 to 9,080 s each on 4 vCPUs (AMD EPYC).", "r²SCAN+rVV10 relaxation in VASP, 6 runs (96 to 103 atoms): 477 to 927 s each on 16 vCPUs (AMD EPYC, Intel Xeon).", "r²SCAN response to a field in VASP, 4 runs (96 to 103 atoms): 998 to 2,627 s each on 16 vCPUs (AMD EPYC, Intel Xeon).", "r²SCAN+rVV10 force constants in VASP, 4 runs (96 to 103 atoms): 620 to 1,228 s each on 16 vCPUs (AMD EPYC).", "r²SCAN+rVV10 elastic constants in VASP, 6 runs (96 to 103 atoms): 861 to 1,624 s each on 16 vCPUs (AMD EPYC, Intel Xeon).", "HSE06 levels in VASP, 4 runs (96 to 103 atoms): 220 to 349 s each on 16 vCPUs (AMD EPYC).", "r²SCAN optical spectrum in VASP, 4 runs (96 to 103 atoms): 847 to 1,510 s each on 16 vCPUs (AMD EPYC)."]}